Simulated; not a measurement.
{"formula": "MgGa2Al2", "space_group": "C2/c", "property": "plasma frequency and Fermi velocity", "method": {"name": "r²SCAN", "program": "The DFT code and BoltzTraP2 26.3.1", "known_error": "In our tests on 28 metals, its plasma frequencies missed the measured ones by 13% in the median and were mostly too high, most of all in the magnets Fe and FeSn, at 1.7 and 2.6 times the measured."}, "notes": ["BoltzTraP2 interpolated the bands from 14414 irreducible k-points. The sums over the Fermi surface are at 300 K, without spin–orbit coupling. The plasma frequency is Drude's, unscreened. All electrons are taken to have one mean free path λ, which isn't calculated. Correlations that make electrons heavier are left out."], "caution": "The crystal's structure or ground state is in some doubt; see the notes after the results.", "structure": {"cell": {"a": 7.459, "b": 12.714, "c": 4.93, "beta": 130.6}, "sites": [["Mg", "4e", 0, 0.15, 0.25], ["Ga", "4e", 0, 0.3768, 0.25], ["Ga", "4e", 0, 0.7385, 0.25], ["Al", "8f", 0.2431, 0.058, 0.9918]], "relaxed_in": "r²SCAN", "starting_structure": "a calculated one from the Alexandria database"}, "values": {"plasma_frequency_eV": 7.86, "rms_fermi_velocity_1e5_m_per_s": 11.2, "resistivity_times_mean_free_path_1e-16_ohm_m2": 9.32, "lowest_plasma_frequency_eV": 7.21, "highest_plasma_frequency_eV": 8.41, "resistivity_times_mean_free_path_along_best_axis_1e-16_ohm_m2": 8.25, "resistivity_times_mean_free_path_along_worst_axis_1e-16_ohm_m2": 11.1}, "ground_state": {"method": "r²SCAN", "program": "dft", "energy_above_hull_meV_per_atom": 123, "magnetic_order": "none"}, "notes_on_the_results": {"notes": ["The plasma frequency is 8.41 eV along c, 7.92 along b and 7.21 normal to the bc plane, with a root mean square of 7.86. On their own k-mesh, these sums have 0.33 states per eV and atom at the Fermi level.", "The resistivity times λ is 8.25 × 10⁻¹⁶ Ω m² along c, 9.06 along b and 11.1 normal to the bc plane, with a harmonic mean of 9.32.", "The remaining notes are on the crystal's structure and ground state.", "Another structure of this formula, one built by analogy with a form of CaGa₂Al₂, in space group I4/mmm, lies 65 meV per atom below the crystal."]}, "run_times": {"this_property": ["r²SCAN single point with band energies, 20 runs (10 atoms, 240 k-points): from 5 s (bands at 128 k-points) to 85 s (bands at 2,059 k-points) on 16 vCPUs, summing to 9.2 min.", "BoltzTraP2, band interpolation and Boltzmann transport, 4 runs (10 atoms, 8 bands): from 10 s (128 irreducible k-points) to 36 s (2,464 irreducible k-points) on 4 vCPUs (AMD EPYC), summing to 71 s.", "BoltzTraP2, band interpolation and Boltzmann transport, 2 runs (10 atoms, 8 bands): 2.7 min (7,128 irreducible k-points) and 11 min (14,414 irreducible k-points) on 32 vCPUs (Intel Xeon).", "Together these used 9.7 vCPU-hours."]}}